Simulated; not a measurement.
{"formula": "TaMnGe", "space_group": "P-62m", "property": "surface energy and work function", "of": {"face": "(1 0 -1 0)", "terminations": ["Mn, with Ge at 0.46 Å beneath it as cut", "TaMnGe, with Mn at 1.44 Å beneath it as cut"]}, "method": {"name": "r²SCAN on a slab", "program": "dft", "known_error": "In our r²SCAN tests on four faces of Fe and Ni, work functions were 0.25 to 1.0 eV too low, and Fe's mean surface energy matched measurement; other magnets' are untested."}, "notes": ["The slab was started in the crystal's magnetic order, and no other was tried at the face.", "The surface stress is rough: in our test on one face of a metal, it went from 0.8 to 1.9 N/m with the mesh and the thickness.", "The moments are sizes, for each element's outermost atoms, however deep those lie. Each is within a sphere whose radius is about 0.4 of its atom's shortest bond, so a change in that bond at the face changes the value by that alone.", "The cut breaks 16.9 Ta–Mn (2.95 to 2.99 Å), 12.7 Mn–Ge (2.45 to 2.51 Å), 12.7 Ta–Ge (2.68 to 2.73 Å), 8.5 Mn–Mn (2.88 Å) and 8.5 Ta–Ta (3.44 to 3.48 Å) bonds per nm², for the two new faces together.", "The slab's two sides differ, so its energy and stress are their means, and any pair of numbers is in the order of the terminations.", "The slab is bare and stoichiometric. A learned potential (PET-OMat) chose its cut and starting positions, from which r²SCAN relaxed it, with its middle held. A reconstruction may have been missed, and no other thickness was tried.", "The values leave out spin–orbit coupling.", "The remaining notes are on the crystal's structure and ground state.", "A non-collinear magnetic order, of which none was calculated, may be lower.", "r²SCAN can give a metal moments that are too large, or that the real one lacks, and can choose the wrong order.", "r²SCAN's large moments on Mn made several metals' volumes over 5% too large in our tests."], "caution": "The crystal's structure or ground state is in some doubt; see the notes after the results.", "values": {"mean_surface_energy_J_per_m2": 2.08, "work_function_eV": [3.99, 4.44], "mean_tensile_surface_stress_averaged_over_directions_N_per_m": 2.6, "outer_atoms_move_out_from_slab_middle_A": [{"Mn": 0.08}, {"Ta": -0.19, "Ge": 0.25, "Mn": 0.03}], "moment_within_spheres_of_topmost_atoms_μB": [{"Mn": 4.06}, {"Mn": 3.47}], "their_moment_within_spheres_in_the_crystal_μB": [{"Mn": 3.02}, {"Mn": 2.92}]}, "structure": {"cell": {"a": 6.597, "c": 3.576}, "sites": [["Ta", "3f", 0.4116, 0, 0], ["Mn", "3g", 0.7469, 0, 0.5], ["Ge", "1a", 0, 0, 0], ["Ge", "2d", "1/3", "2/3", 0.5]], "relaxed_in": "r²SCAN", "starting_structure": "a calculated one from the Materials Project", "slab": {"atoms": 18, "thickness_A": 11.4, "surface_cell": {"a": 3.58, "b": 6.6, "gamma": 90.0}}}, "ground_state": {"method": "r²SCAN", "program": "dft", "energy_above_hull_meV_per_atom": 0, "magnetic_order": "ferrimagnetic", "kind_of_order_is_decided_in_this_method": false}, "notes_on_the_results": {"notes": ["Another cut of this face gives 2.14 J/m², as the mean of its two sides.", "Another cut of this face gives 2.2 J/m², as the mean of its two sides.", "The remaining notes are on the crystal's structure and ground state.", "The magnetic order is undecided, since most of the net moment is that of Mn spins, alone or in chains or layers, on which the other spins' couplings largely cancel, and no order was obtained that differs only in that these alternate.", "In its magnetic order, a distortion shifts atoms by up to 0.02 Å, which is averaged out in the structure that is given."]}, "run_times": {"this_property": ["The learned potential PET-OMat, first guess at the structure, which DFT may not use (9 atoms): 10 s on 4 vCPUs (Intel Xeon).", "The learned potential PET-OMat, screening and relaxations of candidate slabs, 3 runs (at most 96 atoms): from 37 s (1 face) to 3.3 min (10 faces) on 16 vCPUs (AMD EPYC), summing to 4.9 min.", "r²SCAN relaxation in a fixed cell, 5 runs (spin-polarised, cell with vacuum): from 79 s (18 atoms, 66 k-points, 6 steps) to 4.6 min (36 atoms, 33 k-points, 9 steps) on 16 vCPUs (AMD EPYC), summing to 14 min.", "r²SCAN single point, 8 runs (spin-polarised): from 33 s (9 atoms, 1,539 k-points) to 4.0 min (36 atoms, 80 k-points, cell with vacuum) on 16 vCPUs (AMD EPYC), summing to 19 min.", "r²SCAN single point (9 atoms, 1,728 k-points, spin-polarised): 2.1 min on 4 vCPUs (AMD EPYC 9R45).", "Together these used 10 vCPU-hours.", "These runs were for 5 cuts of its faces together."]}}